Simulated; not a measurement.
{"formula": "GdErO2Br2", "space_group": "P4mm", "property": "band gap", "method": {"name": "HSE06, without phonons or spin–orbit coupling", "program": "our DFT code", "known_error": "In our tests on crystals other than halides to which it gave 4 to 6 eV, HSE06 missed 14 measured band gaps by 0.4 eV on average, nearly always too narrow, and 28 edges of absorption by as much, either way."}, "notes": ["Whether the gap is direct is judged in the zone of the magnetic cell, which is twice as large as the crystal's primitive cell and folds its bands.", "Real 4f levels can lie within the gap, and absorb light below it.", "HSE06 with spin–orbit coupling isn't set up here for magnets.", "The remaining notes are on the crystal's structure and ground state.", "Er is calculated as trivalent, with its 4f electrons held in the core, so their moment and levels are left out. Its PAW file is pslibrary's, regenerated with an added f projector that was set by agreement with VASP.", "r²SCAN+rVV10 can choose the wrong magnetic order, or give one to a crystal that really has none."], "structure": {"cell": {"a": 3.826, "c": 8.199}, "sites": [["Gd", "1a", 0, 0, 0], ["Er", "1b", 0.5, 0.5, 0.2777], ["O", "2c", 0.5, 0, 0.1452], ["Br", "1a", 0, 0, 0.476], ["Br", "1b", 0.5, 0.5, 0.8044]], "relaxed_in": "r²SCAN+rVV10", "starting_structure": "a calculated one from the Open Quantum Materials Database"}, "values": {"band_gap_eV": 5.5, "gap_type": "direct", "least_direct_gap_eV": 5.5, "band_gap_with_spin_orbit_eV": null}, "ground_state": {"method": "r²SCAN+rVV10", "program": "our DFT code", "energy_above_hull_meV_per_atom": 5, "band_gap_eV": 4.46, "magnetic_order_without_the_4f_moments_of_Er": "antiferromagnetic"}, "run_times": {"this_property": ["Our DFT code, HSE06 single point with band energies (12 atoms, 32 k-points, bands at 1 k-point, spin-polarised): 94 s on 16 vCPUs (Intel Xeon)."]}}